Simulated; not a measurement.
{"formula": "CoMnO4", "space_group": "Pmc2_1", "property": "one free layer's structure and bands, and the energy to peel it off the crystal", "method": {"name": "r²SCAN+U+rVV10 (U = 2.3 eV on Co and 1.7 eV on Mn), with HSE06 for the gap that is marked so", "program": "dft", "known_error": "Layers with moments or a Hubbard U are all but untested against measurement, and in our tests of r²SCAN+rVV10 on others its exfoliation energies lay within the wide scatter of measurements for three crystals and 35% under the one measurement for a fourth, the gaps of 11 monolayers were on average a fifth narrower than tunnelling spectra give on a substrate (which itself narrows them), and the ionisation energies of three dichalcogenides were within 0.15 eV of the usual values on a substrate, so that with the narrow gaps their affinities came out 0.4 to 0.6 eV too large, while wide-gap BN's ionisation energy was 1.5 eV too small. Those tests were all without HSE06."}, "notes": ["X lies along the layer's a, and Y along its b.", "Here k is in the reciprocal vectors of the layer's cell.", "The layer's gap and levels depend on the Hubbard U, and on the program: in our tests on three such layers, two programs' gaps differed by 0.03 to 0.5 eV.", "The layer's values leave out spin–orbit coupling.", "The free layer keeps the order of spins that it has within the crystal, and no other was tried.", "The shortest contact between the crystal's layers is O–O.", "The layer was relaxed with about 14 Å of vacuum between its images, keeping its symmetry, and wasn't tested for distortions or unstable vibrations. Its cell is converged to about 0.3% by its stress, with any steps made between relaxations in fixed cells.", "The space group and the ground state are the bulk crystal's, as are the sizes of the errors in the later notes, though their warnings about the method hold for the layer too.", "The remaining notes are on the crystal's structure and ground state.", "In our tests on oxides, the gap in r²SCAN with a U missed measured ones by 0.5 eV on average, and was about as often too wide as too narrow.", "r²SCAN+U+rVV10 can choose the wrong magnetic order, or give one to a crystal that really has none."], "caution": "Some of these results are doubtful; see the notes after them.", "values": {"exfoliation_energy_meV_per_Å2": 22.0, "exfoliation_energy_meV_per_atom": 51, "layer_band_gap_eV": 1.89, "layer_gap_is_direct": false, "layer_least_direct_gap_within_one_spin_eV": 2.0, "layer_valence_top_at": "a point near k = (0.17, 0.5)", "layer_conduction_bottom_at": "Y", "layer_band_gap_hse06_eV": 2.78, "layer_ionisation_energy_eV": 8.8, "layer_electron_affinity_eV": 6.91, "layer_magnetic_order": "ferromagnetic", "layer_net_moment_μB_per_formula_unit": 4.0, "layer_thickness_between_outermost_nuclei_Å": 1.9, "layer_strain_when_freed_percent": -0.2, "layer_spacing_in_the_crystal_Å": 4.38, "shortest_contact_between_layers_Å": 2.98}, "structure": {"free_layer": {"layer_group_in_its_standard_setting": "p2/m11", "cell": {"a": 2.839, "b": 4.887, "gamma": 90.0}, "columns": ["element", "x", "y", "height_Å", "moment_within_its_sphere_μB"], "atoms": [["Co", 0.0, 0.0, 0.0, 1.14], ["Mn", 0.5, 0.5, 0.0, 2.67], ["O", 0.0, 0.3307, -0.949, -0.05], ["O", 0.5, 0.8366, -0.941, -0.09], ["O", 0.5, 0.1634, 0.941, -0.09], ["O", 0.0, 0.6693, 0.949, -0.05]], "relaxed_in": "r²SCAN+U+rVV10 (U = 2.3 eV on Co and 1.7 eV on Mn)"}, "bulk_crystal": {"cell": {"a": 2.845, "b": 4.896, "c": 8.76}, "sites": [["Co", "2a", 0, 0.1686, 0], ["Mn", "2b", 0.5, 0.3313, 0.5002], ["O", "2a", 0, 0.162, 0.3923], ["O", "2a", 0, 0.4992, 0.1081], ["O", "2b", 0.5, 0.0054, 0.107], ["O", "2b", 0.5, 0.3321, 0.8929]], "relaxed_in": "r²SCAN+U+rVV10 (U = 2.3 eV on Co and 1.7 eV on Mn)", "starting_structure": "a calculated one from the Materials Project"}}, "ground_state": {"method": "r²SCAN+U+rVV10", "program": "dft", "energy_above_hull_meV_per_atom": 145, "magnetic_order": "ferromagnetic"}, "notes_on_the_results": {"notes": ["Where the edges lie is less sure than the gap, since other valleys may come close.", "In HSE06, by the DFT code, at the same positions and without spin–orbit coupling, the layer's gap is 2.78 eV. The crystal's gap in HSE06 is 2.47 eV.", "Its electrons with a Hubbard U keep the orbitals that they fill in the crystal.", "The remaining notes are on the crystal's structure and ground state.", "The crystal's relaxation moved far from the starting structure.", "The crystal's relaxation began in space group P2_1 with 12 atoms in the primitive cell, and ended within 0.03 Å of the higher symmetry of space group Pmc2_1.", "Another structure of this formula, one from the Materials Project in space group Cmmm, lies 53 meV per atom below the crystal."]}, "run_times": {"this_property": ["r²SCAN+U+rVV10 single point, 4 runs (spin-polarised): from 20 s (6 atoms, 40 k-points, cell with vacuum) to 38 s (12 atoms, 160 k-points) on 4 vCPUs, summing to 1.9 min.", "r²SCAN+U+rVV10 single point (12 atoms, 160 k-points, spin-polarised): 4 s on one H100 GPU.", "r²SCAN+U+rVV10 single point, 2 runs (12 atoms, 160 k-points, spin-polarised): 9 to 21 s each on 16 vCPUs (AMD EPYC).", "r²SCAN+U+rVV10 relaxation in a fixed cell, 4 runs (6 atoms, 40 k-points, spin-polarised, cell with vacuum): from 22 s (4 steps) to 41 s (5 steps) on 4 vCPUs (Intel Xeon), summing to 1.9 min.", "r²SCAN+U+rVV10 single point with band energies, 2 runs (6 atoms, 40 k-points, spin-polarised, cell with vacuum): 16 s (bands at 82 k-points) and 19 s (bands at 60 k-points) on 16 vCPUs (AMD EPYC).", "r²SCAN+U+rVV10 single point with band energies (6 atoms, 40 k-points, bands at 26 k-points, spin-polarised, cell with vacuum): 32 s on 4 vCPUs (AMD EPYC).", "HSE06 single point with band energies, 2 runs (spin-polarised): 36 s (6 atoms, 30 k-points, bands at 10 k-points) and 65 s (12 atoms, 64 k-points, bands at 4 k-points) on 16 vCPUs (AMD EPYC).", "Together these used 61 vCPU-minutes and 4 s of an H100."]}}